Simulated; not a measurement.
{"formula": "RbUCl4", "space_group": "C2/c", "property": "refractive index and optical absorption", "method": {"name": "r²SCAN+U by independent particles, moved to HSE06's gap, without excitons, local fields, phonons or spin–orbit coupling", "program": "dft", "known_error": "We have no test on magnets, and in our tests on 54 other crystals with direct gaps over 1.2 eV, it missed the refractive index measured below the gap by 3% on average."}, "notes": ["Spin–orbit coupling, which is left out, splits a partly filled f shell, and may change the gap and this spectrum markedly.", "The onsets share the error of HSE06's gap. We have no test on such magnets, and in our tests on four magnetic dioxides of actinides HSE06 missed the measured gap by 0.3 eV on average.", "Coordinates of k are in the reciprocal axes of the conventional cell.", "The remaining notes are on the crystal's structure and ground state.", "The ground state's moments on uranium are the spins alone, without the orbital moments that spin–orbit coupling brings. The real moments on uranium, and their order, may be quite different, or they may vanish.", "The ground state's two gaps alone don't show whether spin–orbit coupling has inverted the bands.", "In our tests on UO₂, CeO₂ and CeF₃, the gap in r²SCAN+U was about 1 to 3 eV too narrow (against the measured gaps in Chen and Kaltsoyannis, J. Phys. Chem. C 126, 11426, 2022; Lukens et al., Chemical Science, 2023; and Itoh et al., Journal of Luminescence, 2009).", "r²SCAN+U can choose the wrong magnetic order, or give one to a crystal that really has none."], "caution": "Some of these results are doubtful; see the notes after them.", "values": {"refractive_index_at_long_wavelengths": 2.3, "electronic_permittivity": 5.9, "refractive_index_at_589_nm": 1.47, "refractive_index_at_589_nm_by_polarisation": {"along c": 0.82, "perpendicular to the bc plane": 1.79, "along b": 1.81}, "birefringence_at_long_wavelengths": 1.66, "birefringence_at_589_nm": 0.982, "abbe_number": null, "onset_of_direct_absorption_at_1_per_μm_eV": 0.89, "onset_above_band_gap_eV": 0.0, "onset_of_direct_absorption_at_10_per_μm_eV": 0.9, "direct_absorption_at_589_nm_per_μm": 2.8, "efficiency_of_an_ideal_solar_cell_0.5_μm_thick_by_direct_absorption_percent": 28.3}, "structure": {"cell": {"a": 8.258, "b": 14.047, "c": 6.854, "beta": 103.13}, "sites": [["Rb", "4e", 0, 0.1444, 0.25], ["U", "4e", 0, 0.4985, 0.25], ["Cl", "8f", 0.0869, 0.3436, 0.5264], ["Cl", "8f", 0.2251, 0.0506, 0.9283]], "relaxed_in": "r²SCAN+U (U = 1 eV on uranium)", "starting_structure": "a calculated one from the Alexandria database"}, "ground_state": {"method": "r²SCAN+U", "program": "dft", "energy_above_hull_meV_per_atom": 86, "magnetic_order": "ferromagnetic", "kind_of_order_is_decided_in_this_method": false}, "notes_on_the_results": {"notes": ["Every transition is moved up by 0.50 eV, which makes the least direct gap 0.89 eV, as in HSE06. That is also its band gap.", "The transition across r²SCAN+U's least direct gap, at a point near k = (0.6, 0, −0.01), is allowed: its Kane energy 2|p|²/m is 1.31 eV, as a mean over polarisations.", "Some polarisation reaches 1 per μm at 0.89 eV, and at 2.47 eV all of them do, a spread of 1.58 eV. The first polarisation lies along c and the last perpendicular to the bc plane, 88° apart.", "Up to 8 eV, the mean ε₂, smoothed by 0.1 eV, has peaks of 12 at 1.0 eV, 0.58 at 4.4 eV and 1.3 at 5.8 eV.", "Light of 589 nm lies above the direct gap, so the index there is the real part of a complex one, which we haven't tested and which can change fast with the wavelength. The mean index rises by 0.2565 from 656 to 486 nm, for an Abbe number of 1.9, which doesn't count, since the crystal absorbs at or near those wavelengths.", "The mean indices, the absorption, its onsets and the efficiency are from n and k averaged over the three principal polarisations, whose permittivities are the eigenvalues of the complex tensor. The electronic permittivity is the mean of those eigenvalues in the static limit, and so needn't be the mean index squared. At 589 nm the three polarisations have indices of 0.82, 1.79 and 1.81, and coefficients 4πk/λ of 8.4, 0.09 and 0.01 per μm. The onsets that are given for single polarisations are for linear ones, which needn't be these. Where the polarisations differ much, a real film or powder can be far from their mean, depending on its grains' size and orientation.", "Sunlight (AM1.5G) offers 52.1 mA/cm² above the band gap of 0.89 eV, of which a film 500 nm thick on a mirror, with no reflection at its front, absorbs 50.7. With only the radiative loss of a perfect absorber with that gap, a film's efficiency would be 28.3%. That is as uncertain as the absorption near the edge.", "The shift exceeds the gap that it corrects, so the strength of the absorption near the edge is uncertain. Where that absorption is strong, the index is uncertain too, even at long wavelengths. In a magnet one shift for all transitions is crude, and those within an ion's own shell, which colour many such crystals, are missing. With uranium, spin–orbit coupling could lower the edge by anything from almost nothing to about 1.2 eV, and no value from this spectrum is corrected for that. If p, d or f levels of uranium form a band edge, spin–orbit coupling mixes them, which can shrink the spread between polarisations. r²SCAN+U misplaces the f levels of uranium, so the transitions from or to them are unreliable.", "The remaining notes are on the crystal's structure and ground state.", "The magnetic order is undecided, since the lowest states are too close to rank with confidence."]}, "run_times": {"this_property": ["HSE06 single point with band energies, 2 runs (12 atoms, 3×3×3 k-mesh, bands at 7 k-points, spin-polarised): 4.5 to 7.3 min each on 16 vCPUs.", "PBEsol+U single point, 3 runs (12 atoms, 6 k-points, spin-polarised): 12 s to 1.7 min each on 4 vCPUs (Intel Xeon), summing to 2.4 min.", "PBEsol+U search for the lowest filling of the orbitals (12 atoms, 6 k-points, spin-polarised, light settings): 2.3 min on 4 vCPUs (Intel Xeon).", "r²SCAN+U single point with independent-particle optics, 2 runs (12 atoms, 160 k-points, spin-polarised): 42 s (1 k-point for the optics, 41 empty bands) and 8.0 min (92 empty bands, k·p interpolation between the k-points) on 16 vCPUs (AMD EPYC).", "Together these used 5.8 vCPU-hours."]}}